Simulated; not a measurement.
{"formula": "AsS2", "space_group": "P2_1", "property": "large polarons", "method": {"name": "r²SCAN+rVV10, by Fröhlich's model and Feynman's solution of it, from the band masses, the Born charges and the vibrations at Γ, with the response to a field in r²SCAN", "program": "our DFT code", "known_error": "In our tests on six simple semiconductors and halides, the electrons' coupling lay within 20% of the value that follows from measurements in five (listed by Devreese, arXiv:cond-mat/0004497) and was half of it in CuCl (whose measured phonon we took from memory), and holes, edges of d or f bands and compounds of Pb, Bi or Po weren't tested."}, "notes": ["Spin–orbit coupling is left out. Where the edge is made of the p, d or f levels of As, it can change a mass severalfold, and the other values change with the mass.", "Masses are in electron masses, at the polar phonons' energy from each band edge, and α is the Fröhlich coupling. The model leaves out short-range forces, which can trap a carrier whatever its α.", "The remaining notes are on the crystal's structure and ground state.", "The gap in r²SCAN+rVV10 is typically 20 to 30% too narrow, by our tests."], "caution": "Some of these results are doubtful; see the notes after them.", "values": {"electron_frohlich_coupling": 0.775, "electron_polaron_binding_meV": 21, "electron_polaron_mass_m_e": 0.73, "hole_frohlich_coupling": 0.899, "hole_polaron_binding_meV": 24, "hole_polaron_mass_m_e": 1.1, "mean_longitudinal_polar_phonon_meV": 26}, "structure": {"cell": {"a": 7.154, "b": 10.007, "c": 7.923, "beta": 106.17}, "sites": [["As", "2a", 0.0354, 0, 0.3759], ["As", "2a", 0.1107, 0.5092, 0.1562], ["As", "2a", 0.2676, 0.2839, 0.9375], ["As", "2a", 0.4055, 0.2906, 0.4684], ["S", "2a", 0.051, 0.2848, 0.6595], ["S", "2a", 0.0532, 0.2877, 0.1117], ["S", "2a", 0.237, 0.9742, 0.6591], ["S", "2a", 0.2692, 0.0007, 0.2194], ["S", "2a", 0.3186, 0.5055, 0.9783], ["S", "2a", 0.3191, 0.5065, 0.4359], ["S", "2a", 0.3616, 0.7884, 0.6858], ["S", "2a", 0.3956, 0.8155, 0.2457]], "relaxed_in": "r²SCAN+rVV10", "starting_structure": "a calculated one from the Materials Project"}, "ground_state": {"method": "r²SCAN+rVV10", "program": "our DFT code", "energy_above_hull_meV_per_atom": 19, "magnetic_order": "none"}, "notes_on_the_results": {"notes": ["ε∞ is 7.41 and ε₀ is 10.3, and 1/ε∞ − 1/ε₀, as a mean over directions, is 0.0356. The longitudinal polar modes that screen most lie between 10 and 47 meV. One mean stands for them only roughly.", "Electrons, at Γ: the conductivity mass is 0.62, and α uses ⟨√m⟩² = 0.78. Summed over the polar modes, α is 0.78, and with a mean phonon of 26 meV the length √(ħ/2mω) is 13.6 Å. The polaron is bound by 20.7 meV, and its mass is 0.73. With the band's anisotropy, the coupling is taken to add to the polaron's mass as α = 0.92 would in a round band. By direction and band, the masses run from about 0.28 to 1.7 or more, so one mass stands for them only roughly.", "Holes, at Γ: the conductivity mass is 0.88, and α uses ⟨√m⟩² = 1.1. Summed over the polar modes, α is 0.90, and with a mean phonon of 26 meV the length √(ħ/2mω) is 11.5 Å. The polaron is bound by 24.0 meV, and its mass is 1.1. With the band's anisotropy, the coupling is taken to add to the polaron's mass as α = 1.09 would in a round band. By direction and band, the masses run from about 0.40 to 3.5 or more, so one mass stands for them only roughly.", "With so narrow a calculated gap, ε∞ and a light band's mass can be far off, and the polarons' values with them.", "The remaining notes are on the crystal's structure and ground state.", "Only estimates put some other structures of this formula higher, so one may still be lower. They rest partly on a stored DFT result in ABINIT's r²SCAN, shifted by a fit to the scale of our DFT code's r²SCAN+rVV10, and partly on a structure that a learned potential relaxed, and DFT didn't."]}, "run_times": {"this_property": ["Our DFT code, r²SCAN+rVV10 finite-difference Γ-point phonons with their ground state (24 atoms, 40 k-points): 32 min on 16 vCPUs (AMD EPYC).", "Our DFT code, r²SCAN DFPT permittivity and Born charges with their ground state (24 atoms, 40 k-points, 192-point k-mesh for the field's response in a reduced basis): 9.3 min on 16 vCPUs (AMD EPYC).", "Our DFT code, r²SCAN+rVV10 single point with band energies (24 atoms, 20 k-points, bands at 105 k-points): 1.7 min on 16 vCPUs (Intel Xeon).", "Together these used 12 vCPU-hours."]}}